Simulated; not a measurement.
{"formula": "NaCuInCl6", "space_group": "C2", "property": "effective masses", "method": {"name": "r²SCAN+rVV10 without spin–orbit coupling or phonons, as the bare bands' conductivity masses, averaged over each edge's carriers at 300 K", "program": "The DFT code and BoltzTraP2 26.3.1"}, "notes": ["A carrier's mass is the harmonic mean over directions.", "The distance to the next band is the least at one k-point, among the states within 0.1 eV of the edge.", "Spin–orbit coupling on its heavy atoms can change the masses markedly.", "The moments are held in their order, which a real crystal may have lost at 300 K. Another order, even of nearly the same energy, can halve or double a heavy mass.", "Values are capped at 50 mₑ. A heavier mass is only rough, and the interpolation's noise can make it far too light.", "The remaining notes are on the crystal's structure and ground state.", "Without a U, the gap in r²SCAN+rVV10 of a compound with moments on an open d shell can be several times too narrow.", "r²SCAN+rVV10 can choose the wrong magnetic order, or give one to a crystal that really has none."], "caution": "Some of these results are doubtful; see the notes after them.", "structure": {"cell": {"a": 6.59, "b": 10.591, "c": 6.075, "beta": 93.54}, "sites": [["Na", "2a", 0, 0, 0], ["Cu", "2b", 0, 0.3263, 0.5], ["In", "2b", 0, 0.6696, 0.5], ["Cl", "4c", 0.134, 0.4837, 0.732], ["Cl", "4c", 0.172, 0.1741, 0.7127], ["Cl", "4c", 0.1772, 0.8174, 0.7548]], "relaxed_in": "r²SCAN+rVV10", "starting_structure": "a calculated one from the Alexandria database"}, "values": {"electron_mass_mₑ": 16, "electron_masses_by_direction_mₑ": {"along b": 5.8, "at 7° from the normal to the ab plane": "over 50", "at 7° from a": "over 50"}, "electron_density_of_states_mass_mₑ": 14, "effective_density_of_conduction_states_at_300_K_per_cm3": 1.4e+21, "distance_to_the_next_conduction_band_of_its_spin_eV": 2.35, "hole_mass_mₑ": 4.0, "hole_masses_by_direction_mₑ": {"at 3° from [10−1]": 1.4, "at 7° from [101]": "over 50", "along b": "over 50"}, "hole_density_of_states_mass_mₑ": 8.3, "effective_density_of_valence_states_at_300_K_per_cm3": 6e+20, "distance_to_the_next_valence_band_of_its_spin_eV": 0.33}, "ground_state": {"method": "r²SCAN+rVV10", "program": "dft", "energy_above_hull_meV_per_atom": 19, "magnetic_order": "antiferromagnetic", "kind_of_order_is_decided_in_this_method": false}, "notes_on_the_results": {"notes": ["Electrons: 5.79 mₑ along b, 120 at 7° from the normal to the ab plane and 480 at 7° from a, with a harmonic mean of 16.4. Their density-of-states mass, with all bands and valleys, is 14.5 mₑ. At the edge's own wavevector, the next band of its spin lies 3.07 eV higher. Among the states within 0.1 eV of the edge, that vertical distance falls to about 2.35 eV.", "Holes: 1.39 mₑ at 3° from [10−1], 54 at 7° from [101] and 200 along b, with a harmonic mean of 4.05. Their density-of-states mass, with all bands and valleys, is 8.31 mₑ. At the edge's own wavevector, the next band of its spin lies 0.38 eV lower. Among the states within 0.1 eV of the edge, that vertical distance falls to about 0.33 eV.", "The gap of these bands, 0.90 eV, is well under HSE06's, 2.91, but HSE06 can overstate the gaps of such compounds, so either may be the nearer.", "The magnetic cell is twice as large as the crystal's primitive cell. That folds the bands, so the next band can be the same one, brought from another wavevector.", "The remaining notes are on the crystal's structure and ground state.", "The crystal's relaxation began in space group P312 with 9 atoms in the primitive cell, and didn't keep that symmetry.", "The magnetic order is undecided, since the lowest states are too close to rank with confidence.", "The gap depends on the order: in r²SCAN+rVV10 and on the same k-points, another state, with a net moment of 1.0 μB per formula unit, has a gap that is 0.07 eV narrower."], "on_the_method": {"known_error": "We have no test on magnets or on bands as narrow as its electrons' and holes', whose masses depend strongly on the functional, and whose real carriers often hop as small polarons."}}, "run_times": {"this_property": ["r²SCAN+rVV10 single point with band energies, 6 runs (18 atoms, 90 k-points, spin-polarised): from 17 s (bands at 1 k-point) to 2.6 min (bands at 320 k-points) on 16 vCPUs (Intel Xeon), summing to 9.0 min.", "BoltzTraP2, band interpolation and Boltzmann transport (18 atoms, 8 bands, 550 irreducible k-points): 5 s on 4 vCPUs (AMD EPYC).", "Together these used 2.4 vCPU-hours."]}}